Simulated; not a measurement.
{"formula": "MgPdGa5", "space_group": "P4/mmm", "property": "relaxed structure and formation energy", "method": {"name": "r²SCAN", "program": "dft", "known_error": "On alloys and other crystals with few anions or none in our tests, it missed measured formation enthalpies by 0.05 eV per atom and volumes by 1.5% on average. Its competing phases and elements may have used any of our builds. Put on one zero, their energies agreed within 0.13 meV per atom in nine of ten, but about one magnetic run in fifty ended in another state."}, "notes": ["A learned potential took the relaxation's first steps, and DFT finished it. No distortion of lower symmetry was looked for, except any that an order of spins or orbitals brings, so the crystal may be unstable against one.", "The hull is built from a list of measured and predicted phases of these elements, in the same method. Most of those were relaxed by a learned potential and then loosely by DFT, which in a few left the potential's cell as it was.", "In our tests the cohesive energies of 22 transition metals missed by 0.4 eV per atom on average, and a compound carries its elements' errors in proportion.", "The states at the Fermi level are averaged over about 0.1 eV.", "A label such as Ga1 counts that element's sites, in the structure's order.", "The formation energy is relative to hcp Mg, fcc Pd (ferromagnetic in r²SCAN, unlike the real metal; the moments lower that metal by about 10 meV per Pd atom) and α-Ga.", "Our list of phases has no other structure of this formula, so none was compared."], "structure": {"cell": {"a": 4.425, "c": 6.274}, "sites": [["Mg", "1a", 0, 0, 0], ["Pd", "1b", 0, 0, 0.5], ["Ga", "1c", 0.5, 0.5, 0], ["Ga", "4i", 0, 0.5, 0.2826]], "relaxed_in": "r²SCAN", "before_relaxation": {"source": "a calculated one from the Alexandria database", "space_group": "P4/mmm", "cell": {"a": 4.465, "c": 6.425}, "sites": [["Mg", "1a", 0, 0, 0], ["Pd", "1b", 0, 0, 0.5], ["Ga", "1c", 0.5, 0.5, 0], ["Ga", "4i", 0, 0.5, 0.2825]]}}, "values": {"formation_energy_eV_per_atom": -0.203, "energy_above_hull_meV_per_atom": 69, "cohesive_energy_eV_per_atom": 3.06, "band_gap_eV": 0.0, "states_at_fermi_level_per_eV_per_atom": 0.31, "unenhanced_sommerfeld_coefficient_mJ_per_K2_per_mol_of_atoms": 0.74, "density_g_per_cm3": 6.48, "volume_Å3_per_atom": 17.55, "magnetic_order": "none", "dimensions_of_bonding": 3, "is_polar": false, "nearest_neighbours_Å": {"Pd–Ga": 2.6, "Ga–Ga": 2.73, "Mg–Ga": 2.84}, "neighbours": {"Mg": "12 Ga (8 at 2.84 and 4 at 3.13 Å) and 2 Pd at 3.14 Å", "Pd": "8 Ga at 2.60 Å and 2 Mg at 3.14 Å", "Ga1": "8 Ga at 2.84 Å and 4 Mg at 3.13 Å [cuboctahedron]", "Ga2": "2 Pd at 2.60 Å, 7 Ga (1 at 2.73, 2 at 2.84 and 4 at 3.13 Å) and 2 Mg at 2.84 Å"}, "lowest_mixture_of_other_formulas": [{"formula": "MgPdGa2", "space_group": "Cmcm", "share_of_atoms": 0.571, "formation_energy_eV_per_atom": -0.476, "structure_is_from": "OQMD"}, {"formula": "Ga", "share_of_atoms": 0.429}], "energy_above_that_mixture_meV_per_atom": 69}, "notes_on_the_results": {"notes": ["No moments survive from a start with parallel spins."]}, "run_times": {"relaxation_and_ground_state": ["The learned potential PET-MAD, first guess at the structure, which DFT may not use (7 atoms): 10 s on 4 vCPUs (AMD EPYC).", "r²SCAN single point, 4 runs (7 atoms): from 7 s (72 k-points, spin-polarised) to 10 s (256 k-points, spin-polarised, light settings) on 4 vCPUs (AMD EPYC), summing to 33 s.", "r²SCAN relaxation (7 atoms, 294 k-points, 10 steps): 20 s on 4 vCPUs (AMD EPYC).", "r²SCAN relaxation (7 atoms, 720 k-points, 5 steps): 8 s on 16 vCPUs (AMD EPYC).", "r²SCAN single point with band energies (7 atoms, 392 k-points, bands at 186 k-points): 13 s on 4 vCPUs (AMD EPYC).", "Together these used 7.2 vCPU-minutes."]}}